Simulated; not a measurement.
{"formula": "HfNb2Ge2", "space_group": "P4/mbm", "property": "relaxed structure and formation energy", "method": {"name": "r²SCAN", "program": "dft", "known_error": "On alloys and other crystals with few anions or none in our tests, it missed measured formation enthalpies by 0.05 eV per atom and volumes by 1.5% on average. Its competing phases and elements may have used any of our builds. Put on one zero, their energies agreed within 0.13 meV per atom in nine of ten, but about one magnetic run in fifty ended in another state."}, "notes": ["A learned potential took the relaxation's first steps, and DFT finished it. No distortion of lower symmetry was looked for, except any that an order of spins or orbitals brings, so the crystal may be unstable against one.", "The values with spin–orbit coupling rest on a further run, with no atom moved. All the others leave it out.", "The hull is built from a list of measured and predicted phases of these elements, in the same method. Most of those were relaxed by a learned potential and then loosely by DFT, which in a few left the potential's cell as it was.", "In our tests the cohesive energies of 22 transition metals missed by 0.4 eV per atom on average, and a compound carries its elements' errors in proportion.", "The states at the Fermi level are averaged over about 0.1 eV.", "The formation energy is relative to hcp Hf, bcc Nb and diamond Ge.", "Our list of phases has no other structure of this formula, so none was compared."], "values": {"formation_energy_eV_per_atom": -0.616, "energy_above_hull_meV_per_atom": 47, "cohesive_energy_eV_per_atom": 6.01, "band_gap_eV": 0.0, "states_at_fermi_level_per_eV_per_atom": 0.23, "unenhanced_sommerfeld_coefficient_mJ_per_K2_per_mol_of_atoms": 0.55, "density_g_per_cm3": 9.81, "volume_Å3_per_atom": 17.25, "magnetic_order": "none", "formation_energy_with_spin_orbit_eV_per_atom": -0.619, "band_gap_with_spin_orbit_eV": 0.0, "states_at_fermi_level_with_spin_orbit_per_eV_per_atom": 0.23, "dimensions_of_bonding": 3, "is_polar": false, "nearest_neighbours_Å": {"Ge–Ge": 2.57, "Nb–Ge": 2.66, "Hf–Ge": 2.73}, "neighbours": {"Hf": "4 Ge at 2.73 Å, 8 Nb at 3.14 Å and 2 Hf at 3.55 Å", "Nb": "6 Ge (2 at 2.66 and 4 at 2.75 Å), 4 Hf at 3.14 Å and 1 Nb at 3.32 Å", "Ge": "1 Ge at 2.57 Å, 6 Nb (2 at 2.66 and 4 at 2.75 Å) and 2 Hf at 2.73 Å"}, "lowest_mixture_of_other_formulas": [{"formula": "Hf2Nb3Ge4", "space_group": "Pnma", "share_of_atoms": 0.514, "formation_energy_eV_per_atom": -0.694, "structure_is_from": "the Materials Project"}, {"formula": "HfNbGe", "space_group": "Pnma", "share_of_atoms": 0.257, "formation_energy_eV_per_atom": -0.696, "structure_is_by_analogy": true}, {"formula": "Nb5Ge3", "space_group": "I4/mcm", "share_of_atoms": 0.229, "formation_energy_eV_per_atom": -0.555, "structure_is_from": "Alexandria"}], "energy_above_that_mixture_meV_per_atom": 47}, "structure": {"cell": {"a": 6.971, "c": 3.551}, "sites": [["Hf", "2a", 0, 0, 0], ["Nb", "4h", 0.1686, 0.6686, 0.5], ["Ge", "4g", 0.3696, 0.8696, 0]], "relaxed_in": "r²SCAN", "before_relaxation": {"source": "a calculated one from the Alexandria database", "space_group": "P4/mbm", "cell": {"a": 7.015, "c": 3.564}, "sites": [["Hf", "2a", 0, 0, 0], ["Nb", "4h", 0.1685, 0.6685, 0.5], ["Ge", "4g", 0.3691, 0.8691, 0]]}}, "notes_on_the_results": {"notes": ["No lower state came from starting with parallel spins.", "Its electrons could fill whole bands, but these overlap the next by at least 0.76 eV."]}, "run_times": {"relaxation_and_ground_state": ["The learned potential PET-MAD, first guess at the structure, which DFT may not use (10 atoms): 11 s on 4 vCPUs (AMD EPYC).", "r²SCAN single point, 5 runs (10 atoms): from 7 s (72 k-points, spin-polarised) to 21 s (504 k-points) on 4 vCPUs, summing to 70 s.", "r²SCAN relaxation (10 atoms, 216 k-points, 5 steps): 20 s on 4 vCPUs (Intel Xeon).", "r²SCAN single point with band energies (10 atoms, 252 k-points, bands at 148 k-points): 11 s on 16 vCPUs (AMD EPYC).", "r²SCAN single point with density of states (10 atoms, 108 k-points, 864-point k-mesh for the density of states): 30 s on 4 vCPUs (AMD EPYC).", "r²SCAN+SOC single point with density of states (10 atoms, 108 k-points, 864-point k-mesh for the density of states): 25 s on 16 vCPUs (AMD EPYC).", "Together these used 18 vCPU-minutes."]}}